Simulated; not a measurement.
{"formula": "HgScNpO6", "space_group": "P312", "property": "refractive index and optical absorption", "method": {"name": "r²SCAN with spin–orbit coupling, by independent particles, with the shift that would give HSE06's gap without the coupling, and without excitons, local fields or phonons", "program": "dft", "known_error": "In our tests it missed 15 measured gaps of compounds of Tl, Pb or Bi by 0.4 eV on average, mostly too low, and eight refractive indices were 4% too high."}, "notes": ["Each transition is smeared by 0.1 eV, which limits how well an onset is placed.", "The remaining notes are on the crystal's structure and ground state.", "Where empty 5f levels set the gap, that in r²SCAN can be far narrower than a hybrid functional's, and we haven't tested it against measurement.", "With spin–orbit coupling a gap in r²SCAN is usually too narrow, so it needn't be nearer the real one than the gap without."], "caution": "Some of these results are doubtful; see the notes after them.", "structure": {"cell": {"a": 5.538, "c": 4.707}, "sites": [["Hg", "1a", 0, 0, 0], ["Sc", "1d", "1/3", "2/3", 0.5], ["Np", "1f", "2/3", "1/3", 0.5], ["O", "6l", 0.368, 0.0121, 0.7221]], "relaxed_in": "r²SCAN", "starting_structure": "a calculated one from the Alexandria database"}, "values": {"refractive_index_at_long_wavelengths": 2.27, "electronic_permittivity": 5.17, "refractive_index_at_589_nm": 2.41, "refractive_index_at_589_nm_by_polarisation": {"across c": 2.49, "along c": 2.26}, "birefringence_at_long_wavelengths": 0.185, "birefringence_at_589_nm": 0.228, "abbe_number": null, "onset_of_direct_absorption_at_1_per_μm_eV": 2.48, "onset_above_band_gap_eV": 0.27, "onset_of_direct_absorption_at_10_per_μm_eV": 3.74, "direct_absorption_at_589_nm_per_μm": 0, "efficiency_of_an_ideal_solar_cell_0.5_μm_thick_by_direct_absorption_percent": 11.5}, "ground_state": {"method": "r²SCAN", "program": "dft", "energy_above_hull_meV_per_atom": 104, "magnetic_order": "none"}, "notes_on_the_results": {"notes": ["Every transition is moved up by 1.61 eV, which without the coupling would make the least direct gap 2.82 eV, as in HSE06. The coupling narrows r²SCAN's least direct gap by 0.41 eV, to 0.80 eV, which the shift makes 2.41 eV. It narrows r²SCAN's band gap by 0.39 eV, and the same change turns the 2.61 eV in HSE06 into 2.21 eV.", "Some polarisation reaches 1 per μm at 2.45 eV, and at 2.59 eV all of them do, a spread of 0.15 eV. By axis, it is first reached at 2.45 eV across c and 2.59 eV along c.", "Up to 9 eV, the mean ε₂, smoothed by 0.1 eV, has peaks of 1.0 at 2.8 eV and 7.0 at 7.1 eV.", "The mean index rises by 0.1979 from 656 to 486 nm, for an Abbe number of 7.1, which doesn't count, since the crystal absorbs at or near those wavelengths.", "Sunlight (AM1.5G) offers 10.4 mA/cm² above the band gap of 2.21 eV, of which a film 500 nm thick on a mirror, with no reflection at its front, absorbs 6.6 by direct transitions. With only the radiative loss of a perfect absorber with that gap, a film's efficiency would be 11.5%. That is as uncertain as the absorption near the edge.", "Without the coupling, by the same functional and shift, absorption would reach 1 per μm at 2.82 eV, which is 0.21 eV above its band gap of 2.61 eV; the spread between polarisations would be 0.18 eV; the index at 589 nm would be 2.38; the Abbe number would be 12.4; a film's efficiency would be 5.8%.", "With an empty 5f shell, the real absorption can begin far under HSE06's gap. UO₃'s begins about 1 eV under it (Wei et al., Chem. Sci. 16, 6744, 2025), and uranyl salts absorb from 2.5 eV (Skrodzki et al., Sci. Rep. 8, 11629, 2018), though our HSE06 gives UO₂F₂ a gap of 5.0 eV. The shift exceeds the unshifted direct gap with the coupling, so the strength of the absorption near the edge is uncertain. r²SCAN misplaces the f levels of Np, so the transitions from or to them are unreliable."]}, "run_times": {"this_property": ["HSE06 single point with band energies (9 atoms, 150 k-points, bands at 4 k-points): 47 s on 16 vCPUs (Intel Xeon).", "r²SCAN+SOC single point with band energies (9 atoms, 80 k-points, with a search for the band edges over many further k-points): 19 s on 16 vCPUs (AMD EPYC).", "r²SCAN+SOC single point with independent-particle optics (9 atoms, 252 k-points, 16,128-point k-mesh for the optics, 90 empty bands): 14 min on 32 vCPUs (AMD EPYC).", "r²SCAN single point with independent-particle optics (9 atoms, 252 k-points, 16,128-point k-mesh for the optics, 45 empty bands): 2.1 min on 16 vCPUs (AMD EPYC).", "r²SCAN single point with independent-particle optics (9 atoms, 150 k-points, 45 empty bands, k·p interpolation between the k-points): 4.1 min on 4 vCPUs (Intel Xeon).", "Together these used 8.4 vCPU-hours."]}}